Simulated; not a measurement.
{"formula": "Au8Zn", "space_group": "Immm", "property": "optical response and colour of a metal", "method": {"name": "r²SCAN", "program": "dft", "known_error": "In our tests on 21 metals, its reflectance near 633 nm missed the measured one by 4 percentage points in the median, but by 19 to 28 in copper, TiN and AuAl₂, and in an earlier test by 38 in VN."}, "notes": ["The spectrum is that of independent particles, without local fields or spin–orbit coupling. The free electrons' damping isn't calculated, but taken as 0.1 eV. The transitions between bands are smeared by 0.1 eV, and their lifetimes, which would smooth peaks and dips, are left out.", "A reflectance is a flat surface's at normal incidence, and the colour is that of its mirror reflection in daylight. They and ε are means over polarisations. The film is free-standing and has that mean ε, and the sunlight is AM1.5G. The sphere is far smaller than the wavelength, and a value for a range is a mean over photon energy. The dip is the lowest clear local minimum from 390 to 750 nm, and its place is only rough.", "r²SCAN puts the filled d bands of Au too high, so any transitions from them begin too low, in a true metal by some tenths of an eV.", "The lowest plasmon is taken as the first energy at which ε₁ rises through zero with an ε₂ under 2, or under 5 if that zero is sharp."], "structure": {"cell": {"a": 4.077, "b": 8.688, "c": 8.721}, "sites": [["Au", "4g", 0, 0.3296, 0], ["Au", "4i", 0, 0, 0.3296], ["Au", "8l", 0, 0.3376, 0.3378], ["Zn", "2a", 0, 0, 0]], "relaxed_in": "r²SCAN", "starting_structure": "a calculated one from the Alexandria database"}, "values": {"unscreened_plasma_energy_of_free_electrons_eV": 7.71, "least_unscreened_plasma_energy_over_polarisations_eV": 7.6, "polarisation_of_plasmon_and_onset": "none, as they are those of the mean ε", "lowest_plasmon_eV": null, "interband_onset_eV": null, "reflectance_percent": {"450 nm": 38, "550 nm": 71, "633 nm": 89, "650 nm": 89}, "permittivity_at_633_nm": {"ε1": -13, "ε2": 3.3}, "dip_in_reflectance": {"wavelength_nm": 460, "reflectance_percent": 38}, "interband_ε2": {"0.5 eV": 64, "0.75 eV": 20, "1 eV": 11, "1.25 eV": 6.8, "1.5 eV": 4.5, "2 eV": 2.4, "3 eV": 8.8, "5 eV": 4.5}, "plasmonic_quality_−ε1/ε2_at_633_nm": 4.1, "colour_CIELAB": {"L*": 87, "a*": 7, "b*": 31, "C*": 32}, "sunlight_absorbed_by_an_opaque_piece_percent": 20, "daylight_through_a_10_nm_film_percent": 58, "width_of_hyperbolic_range_eV": 0.0, "absorption_of_a_small_sphere_in_water_um2_per_um3": {"400 to 700 nm": 31, "700 to 1350 nm": 1.1}, "mean_interband_ε2_from_800_to_2500_nm": 16}, "ground_state": {"method": "r²SCAN", "program": "dft", "energy_above_hull_meV_per_atom": 7, "magnetic_order": "none"}, "notes_on_the_results": {"notes": ["The free electrons' plasma energy is 7.71 eV (7.9 along a, 7.6 along b and 7.7 along c). The mean ε₁ first rises through zero at 5.17 eV, but with an ε₂ of 4.4 that is too damped to count as a plasmon. With such a loss a zero counts only if its width is under a fifth of its energy, and this one's width is more than that energy. The mean ε has no plasmon up to 20 eV.", "Up to 8 eV, the mean ε₂ of the transitions between bands has a local peak of 8.9 at 3.1 eV. It is already over 1 at 0.3 eV, the lowest energy that is looked at, so no onset is given.", "Between 0.5 and 5 eV, a small sphere of it in water absorbs with its most prominent peak at 2.40 eV, where its cross-section for each volume is 59 μm² per μm³ and ε is −4.0 + 4.2i for the polarisation that absorbs most. By 5 eV that cross-section has risen further, to 78. The sphere's plasmon needs ε₁ near −3.5 and a small ε₂.", "From 5.11 eV to 5.22 eV, ε₁ is negative for one polarisation and positive for another. But to count as hyperbolic it has to be larger in size than ε₂ in both, and no such range is 0.05 eV wide. Within that stretch it comes nearest at 5.16 eV, where ε is 0.11 + 4.4i along a, −0.10 + 4.4i along b and −0.08 + 4.4i along c.", "The remaining notes are on the crystal's structure and ground state.", "The crystal's structure is within 0.1 Å of space group I4/mmm.", "The crystal's relaxation began in space group C2/m with 9 atoms in the primitive cell, and ended within 0.03 Å of the higher symmetry of space group Immm."]}, "run_times": {"this_property": ["r²SCAN single point with independent-particle optics (9 atoms, 375 k-points, 47 empty bands, k·p interpolation between the k-points): 62 min on 4 vCPUs (AMD EPYC 9R45)."]}}